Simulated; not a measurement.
{"formula": "Ca2Mg5Si8O22(OH)2", "space_group": "C2/m", "property": "the electronic and static permittivities, Born charges and optical vibrations at Γ", "method": {"name": "the dielectric response, starting from the crystal as relaxed in r²SCAN0", "program": "our DFT code", "run_in": "r²SCAN0", "as_run": ["Our DFT code calculated the response to a field and the vibrations at Γ by perturbation theory in r²SCAN0, for the relaxed crystal. The force constants come from a coarser k-mesh than usual, and are corrected by the change that r²SCAN shows between the two."], "by_quantity": ["birefringence: r²SCAN0, of the electrons alone, at long wavelengths; in size", "refractive index: r²SCAN0, of the electrons alone, at long wavelengths"], "in_general": "Perturbation theory gives the electronic permittivity and, except in most magnets, the Born charges. Where it can't take the ground state's functional, another stands in. Harmonic vibrations give the ions' part. Against measurements, r²SCAN's electronic permittivity was typically 5% off (HSE06's 2%), at worst 31% high or 66% low, and the top frequency 3%. Across 120 crystals, r²SCAN's static permittivity was typically 4% off below 20, and 21% above. Our DFT code gives the electrons' response and force constants. A repeat uses VASP. Our own scripts take slopes where runs give only forces or Berry phases, impose symmetry and sum rules, find the modes, and apply Gonze and Lee's formulas."}, "notes": ["Our DFT code calculated the response to a field and the vibrations at Γ by perturbation theory in r²SCAN0, for the relaxed crystal. The force constants come from a coarser k-mesh than usual, and are corrected by the change that r²SCAN shows between the two."], "values": {"electronic_permittivity": 2.5, "static_permittivity": 6.3, "refractive_index": 1.583, "birefringence": 0.026, "lowest_optical_vibration_at_Γ_in_cm⁻¹": 85, "highest_vibration_at_Γ_without_the_longitudinal_shift_in_cm⁻¹": 3947, "highest_vibration_at_Γ_with_the_longitudinal_shift_in_cm⁻¹": 3947}, "structure": {"cell": {"a": 9.801, "b": 17.943, "c": 5.253, "beta": 104.7}, "sites": [["Ca", "4g", 0, 0.2776, 0], ["Mg", "2c", 0, 0, 0.5], ["Mg", "4g", 0, 0.0877, 0], ["Mg", "4h", 0, 0.1762, 0.5], ["H", "4i", 0.2108, 0, 0.2659], ["Si", "8j", 0.2121, 0.3285, 0.6959], ["Si", "8j", 0.2203, 0.4157, 0.2036], ["O", "4i", 0.1103, 0, 0.2158], ["O", "4i", 0.3361, 0, 0.7916], ["O", "8j", 0.1115, 0.086, 0.7177], ["O", "8j", 0.1185, 0.1713, 0.2242], ["O", "8j", 0.1349, 0.2517, 0.7073], ["O", "8j", 0.1545, 0.3655, 0.4009], ["O", "8j", 0.1571, 0.3811, 0.9114]], "relaxed_in": "r²SCAN0", "starting_structure": "a measured one from the Crystallography Open Database"}, "notes_on_the_results": {"notes": ["Electronic permittivity ε∞, with the ions held: 2.51 along b, and from 2.46 to 2.54 in the plane of a and c, with a mean of 2.50. Well below the gap and above the vibrations, the mean gives a refractive index of 1.583, and the birefringence is 0.026.", "Born charges in e, as means over directions, with their range over an element's sites: Ca +2.37, Mg +2.02 to +2.09, H +0.38, Si +3.15 to +3.27, O −1.79 to −1.38.", "Static permittivity, with the ions free and the cell held: 6.05 along b, and from 5.76 to 7.01 in the plane of a and c, with a mean of 6.27. Of the 3.77 that the ions add to the mean, 0.64 comes from the vibration at 465 cm⁻¹ (kinetic energy 65% O, 22% Si and 10% Mg), 0.46 from that at 141 cm⁻¹ (69% Ca and 24% O) and 0.43 from that at 471 cm⁻¹ (63% O, 24% Si and 11% Mg). The polar vibrations' mean frequency, weighted by what each adds and taken over inverse squares, is 276 cm⁻¹.", "Optical vibrations at Γ, without the longitudinal shift, run from 85 to 3947 cm⁻¹, and number 120. The lowest one's kinetic energy is 44% O, 27% Si and 26% Ca, and the highest one's 94% H. With the field that a long polar wave brings, the highest frequency in any direction is 3947 cm⁻¹."]}, "run_times": {"this_calculation": ["Our DFT code, r²SCAN0 DFPT Γ-point phonons with their ground state (41 atoms, 12 k-points): 92 min on 32 vCPUs (AMD EPYC).", "Our DFT code, r²SCAN DFPT Γ-point phonons with their ground state, 2 runs (41 atoms): 45 s (12 k-points) and 60 s (24 k-points) on 16 vCPUs (AMD EPYC).", "Our DFT code, r²SCAN0 single point (41 atoms, 9 k-points): 19 s on 16 vCPUs (AMD EPYC).", "Our DFT code, r²SCAN0 DFPT permittivity and Born charges with their ground state (41 atoms, 9 k-points): 12 min on 16 vCPUs (Intel Xeon).", "Together these used 53 vCPU-hours."]}}